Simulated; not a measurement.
{"what": "One Xe atom of 6.8 eV hits bare Pt(111), at 30° from the normal, as an ion from a plasma would", "aimed_at": "point 24 of an evenly scattered sequence, travelling at 69° from the x axis", "series": "Other records change one of the energy, the projectile, the angle, the aim and the surface.", "method": "Born–Oppenheimer dynamics on r²SCAN forces from plane-wave PAW DFT in VASP, at a cutoff of 400 eV, with the PAW files Pt and Xe_GW, the Γ point, Gaussian smearing of 0.2 eV and no dipole correction. Our script moved the atoms by velocity Verlet, with a varying time step. The slab was relaxed in r²SCAN, to forces of 0.02 eV/Å, and starts at rest, with no thermal or zero-point motion. The Xe arrives as a neutral atom with 6.8 eV far from the surface, and stands for an ion that has been neutralised on its way in. The atoms at the slab's back are on weak springs, with friction and a mass of at least 16 daltons, so that they take up the shock as a deep solid would. Atoms over 5.5 Å to the side of the first contact have a weaker friction, which takes up what would have spread sideways, unless the projectile has touched them or they're off their sites. Spin-polarised states are tried as atoms come loose, but only for H and for those with two or more unpaired electrons when free, and not always for fast ones, which can be taken out from 1 Å beyond a bond's length. If a trial's state is lower, and the atom or group that gains the moment is loose, that gets the difference back as motion, having been pulled back by too high a state. Otherwise the difference is lost. Whatever comes clear of the slab is taken out of the cell, and its energy is corrected for the rest of its way by calculating it and the slab apart. The run ends 60 fs after the last atom had 1 eV or was on its way out, or at a limit of time or steps. It goes on for up to 510 fs after the hardest collision while a halogen, or a projectile heavier than He, is driven in and most of the energy is potential, since it may then rebound. If a bond has changed, an atom other than H is over 2 Å from its place, or the slab has gained or lost an atom, it's then relaxed with its back held, which is a sudden quench.", "surface": "The slab was cut from the bulk crystal, with 5 atomic layers. The lowest 2 are held at the bulk's places. For this impact it was repeated sideways, to 2.33 times the area. The cell is Pt₁₄₀, over 187 Å², and 9.0 Å thick. Here only 28 atoms count as its back, and the rest are free.", "known_errors": "This is one trajectory, and no yield or mean. The first collision changes smoothly with the aim and the energy, but what leaves and what damage stays can change wholly with a shift of a few tenths of an Å, as a real surface's vibrations would bring. The surface is undamaged, where one under a plasma is soon disordered. The electrons stay in their ground state, so an ion's neutralisation energy and any heating of the electrons are left out. The usual cells' sizes and frictions were tested with the learned potential NEP89 and a ZBL repulsion, on 780 impacts of Ar at 25 to 75 eV on 13 surfaces, against cells of about 800 to 1,500 atoms, which for the amorphous ones were wider but no deeper. The projectile's fate was the same in 97%, and the energy that it kept differed by a mean 0.4% of the impact's. Where either cell lost an atom off its top, both lost as many in about 70%. The counts of broken bonds differed by 28% of their mean. In r²SCAN this method passed our check against measured scattering and trapping of noble gases on Pt and W, which doesn't test damage or sputtering. For Xe of 4 to 14 eV on Pt(111), the 89 of 96 trajectories that left at the measured angles lost a mean 47% of their energy, against 53% measured at 800 K (Rettner, Barker and Bethune, Phys. Rev. Lett. 67, 2183 (1991), read off a later replot). Their mean error was 11% of the loss, and 34% of its larger changes, of which 94% had the right sign. That met the mark that we had set beforehand. Of He atoms of 8, 15 and 25 eV on W(100), in a narrower cell of 64 atoms with the c(2×2) reconstruction, 0 of 32, 4 of 32, 9 of 32 weren't reflected, which a thin slab and a short run overstate, against 1%, 6%, 20% measured (van Gorkum and Kornelsen, Radiat. Eff. 52, 25 (1980)). That met the mark that we had set beforehand.", "depths": "Depths count down from the host's top, which is the highest atom of its own elements in the slab at rest, outside any loose molecule, and are negative above that. Bonds are judged by distance.", "first_atoms_near_the_line_of_flight_in_r²SCAN": [{"atom": "Pt", "depth_Å": 0.0, "off_the_line_by_Å": 1.91, "bonded_to": "9 Pt", "its_shortest_bond_Å": 2.77, "Bader_charge_e": -0.05}, {"atom": "Pt", "depth_Å": 0.0, "off_the_line_by_Å": 0.58, "bonded_to": "9 Pt", "its_shortest_bond_Å": 2.77, "Bader_charge_e": -0.05}, {"atom": "Pt", "depth_Å": 2.33, "off_the_line_by_Å": 1.15, "bonded_to": "12 Pt", "its_shortest_bond_Å": 2.77, "Bader_charge_e": 0.04}, {"atom": "Pt", "depth_Å": 2.33, "off_the_line_by_Å": 1.62, "bonded_to": "12 Pt", "its_shortest_bond_Å": 2.77, "Bader_charge_e": 0.04}], "outcome_in_r²SCAN": "The Xe is reflected, and keeps 2.20 eV (32.4% of its energy). Nothing else leaves within 372 fs. No bond is left broken or new.", "the_trajectory_in_r²SCAN": {"fs": 372, "steps": 71, "the_projectile's_greatest_depth_Å": -1.66, "its_closest_approaches_Å": {"Pt": 2.17}, "what_came_clear": [{"what": "Xe", "through": "the top", "clear_after_fs": 312, "kinetic_energy_far_away_eV": 2.2, "degrees_from_the_normal": 33, "turned_by_degrees": 118, "cost_of_the_rest_of_its_way_when_taken_out_eV": 0.07}], "greatest_kinetic_energy_of_one_of_the_slab's_atoms_eV": {"Pt": {"in_the_trajectory": 1.86, "from_a_head-on_collision_of_two_free_atoms": 6.54}}, "where_the_energy_is_at_the_end_eV": {"the_motion_of_all_that_left": 2.2, "the_motion_of_all_that_stayed": 2.41, "potential_energy": 1.28, "taken_up_by_friction": 0.88, "lost_by_the_total's_error": 0.03}, "some_steps": {"columns": ["fs", "the projectile's depth, Å", "its kinetic energy, eV", "its nearest atom, Å", "the slab's kinetic energy, eV", "the potential energy, eV"], "rows": [[1.3, -4.36, 6.86, "Pt 4.43", 0.0, -0.06], [24.0, -3.74, 6.91, "Pt 3.79", 0.0, -0.11], [44.4, -3.17, 6.91, "Pt 3.24", 0.0, -0.11], [64.9, -2.61, 6.59, "Pt 2.74", 0.0, 0.2], [86.6, -2.07, 5.05, "Pt 2.35", 0.08, 1.66], [119.7, -1.66, 1.5, "Pt 2.17", 1.66, 3.64], [161.7, -2.07, 2.14, "Pt 2.83", 1.98, 2.68], [197.7, -2.63, 2.36, "Pt 3.38", 1.99, 2.42], [233.7, -3.2, 2.35, "Pt 3.81", 1.35, 2.97], [269.7, -3.77, 2.31, "Pt 4.27", 1.42, 2.81], [305.7, -4.33, 2.27, "Pt 4.76", 1.75, 2.32], [347.7, null, null, null, 2.27, 1.58]]}}, "the_hardest_collision": {"about": "The step with the greatest force on the projectile, before anything had left. Its potential energy counts from the slab at rest and the projectile far away, and is a single point in each method on r²SCAN's structures. ", "fs": 119.7, "depth_Å": -1.66, "nearest_atom": "Pt", "distance_Å": 2.17, "r²SCAN_force_eV_per_Å": 11.4, "the_projectile's_kinetic_energy_eV": 1.5, "potential_energy_eV": {"r²SCAN": 3.65, "r²SCAN+rVV10": 3.29, "PBEsol": 2.94, "RPBE": 4.61}, "the_methods'_spread": "1.67 eV, which is 25% of the impact's energy"}, "starting_structure": {"about": "36 atoms at and beneath the first contact, relaxed in r²SCAN. All places are in Cartesian Å, with x and y from the aim, and z from the host's top. The line of flight crosses x = y = 0 at z = 2.00.", "cell": [[14.422, 2.776, 0.0], [-9.615, 11.102, 0.0], [0.0, 0.0, 23.0]], "atoms": ["Pt 0.25 -1.09 0.00", "Pt -2.15 0.30 0.00", "Pt 0.25 -3.86 0.00", "Pt 2.66 -2.48 0.00", "Pt -2.15 3.07 0.00", "Pt 2.66 3.07 0.00", "Pt -4.56 1.69 0.00", "Pt -4.55 -3.87 0.00", "Pt 2.66 -5.25 0.00", "Pt 5.06 1.69 0.00", "Pt 0.25 1.69 0.00", "Pt -2.15 -2.48 0.00", "Pt 2.66 0.30 0.00", "Pt -4.55 -1.09 0.00", "Pt -2.15 -5.25 0.00", "Pt 0.25 4.46 0.00", "Pt 5.06 -1.09 0.00", "Pt -0.55 0.30 -2.33", "Pt -0.55 -2.48 -2.33", "Pt 1.86 -1.09 -2.33", "Pt -2.95 -1.09 -2.33", "Pt 1.86 1.69 -2.33", "Pt -2.95 1.69 -2.33", "Pt -0.55 3.08 -2.33", "Pt 1.86 -3.86 -2.33", "Pt -2.95 -3.86 -2.33", "Pt 4.26 0.30 -2.33", "Pt -0.55 -5.25 -2.33", "Pt 4.26 -2.47 -2.33", "Pt -5.35 0.30 -2.33", "Pt -1.35 -1.09 -4.62", "Pt 1.06 0.30 -4.62", "Pt 1.06 -2.47 -4.62", "Pt -1.35 1.69 -4.62", "Pt -1.35 -3.86 -4.63", "Pt -3.75 0.30 -4.62"]}, "run_times": ["r²SCAN relaxation in VASP (140 atoms): 4,048 s on 32 vCPUs (AMD EPYC).", "single points of a free atom or molecule in VASP, in several spin states (r²SCAN) (1 atoms): 139 s on 16 vCPUs (AMD EPYC).", "a leg of a r²SCAN trajectory in VASP, 2 runs (141 atoms): 3,437 to 12,227 s each on 32 vCPUs (AMD EPYC, Intel Xeon).", "single points in VASP (r²SCAN, r²SCAN+rVV10, PBEsol, RPBE), 2 runs (140 to 141 atoms): 1,139 to 1,628 s each on 32 vCPUs (AMD EPYC, Intel Xeon).", "single points of a free atom or molecule in VASP, in several spin states (r²SCAN, r²SCAN+rVV10, PBEsol, RPBE) (1 atoms): 111 s on 16 vCPUs (AMD EPYC).", "r²SCAN single point in VASP, with Bader's charges by critic2 (140 atoms): 1,088 s on 32 vCPUs (Intel Xeon)."]}